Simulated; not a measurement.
{"formula": "Cs3MnZr7Cl20", "space_group": "R-3c", "property": "electric field gradients and quadrupole couplings", "method": {"name": "r²SCAN+rVV10", "program": "dft", "known_error": "In our tests on 74 crystals, 83 quadrupole couplings of various elements lay typically 10% from the measured ones, and within 25% four times in five, though small ones can be far off."}, "notes": ["The gradients are for atoms at rest. Vzz is the tensor's principal value of largest size. A coupling is the size of eQVzz/h, for the isotope's tabulated quadrupole moment Q (Stone, IAEA, INDC(NDS)-0833, 2021). A site's number counts its element's sites in the structure's order.", "The remaining notes are on the crystal's structure and ground state.", "The gap of a halide in r²SCAN+rVV10 is typically 25 to 35% too narrow, by our tests."], "structure": {"cell": {"a": 12.791, "c": 35.066}, "sites": [["Cs", "18d", 0.5, 0, 0], ["Mn", "6b", 0, 0, 0], ["Zr", "6a", 0, 0, 0.25], ["Zr", "36f", 0.0032, 0.1547, 0.0399], ["Cl", "12c", 0, 0, 0.1798], ["Cl", "18e", 0.1856, 0, 0.25], ["Cl", "18e", 0.6611, 0, 0.25], ["Cl", "36f", 0.0033, 0.1648, 0.9149], ["Cl", "36f", 0.0044, 0.4973, 0.1667]], "relaxed_in": "r²SCAN+rVV10", "starting_structure": "a calculated one from the Materials Project"}, "values": {"sites": {"Cs": {"Vzz_1e21_V_per_m2": -2.24, "asymmetry": 0.73, "isotope": "133Cs", "quadrupole_coupling_size_MHz": 0.186, "highest_NQR_line_MHz": 0.038}, "Mn": {"Vzz_1e21_V_per_m2": 0.2, "asymmetry": 0.0, "isotope": "55Mn", "quadrupole_coupling_size_MHz": 1.6, "highest_NQR_line_MHz": 0.481}, "Zr1": {"Vzz_1e21_V_per_m2": -5.69, "asymmetry": 0.0, "isotope": "91Zr", "quadrupole_coupling_size_MHz": 24.2, "highest_NQR_line_MHz": 7.27}, "Zr2": {"Vzz_1e21_V_per_m2": -8.97, "asymmetry": 0.03, "isotope": "91Zr", "quadrupole_coupling_size_MHz": 38.2, "highest_NQR_line_MHz": 11.5}, "Cl1": {"Vzz_1e21_V_per_m2": 4.18, "asymmetry": 0.0, "Vzz_axis": "along c (towards a neighbouring Zr)", "isotope": "35Cl", "quadrupole_coupling_size_MHz": 8.26, "highest_NQR_line_MHz": 4.13}, "Cl2": {"Vzz_1e21_V_per_m2": 6.24, "asymmetry": 0.54, "Vzz_axis": "at right angles to c (towards a neighbouring Zr)", "isotope": "35Cl", "quadrupole_coupling_size_MHz": 12.3, "highest_NQR_line_MHz": 6.45}, "Cl3": {"Vzz_1e21_V_per_m2": 6.64, "asymmetry": 0.11, "Vzz_axis": "at 24° to its shortest bond (to Zr)", "isotope": "35Cl", "quadrupole_coupling_size_MHz": 13.1, "highest_NQR_line_MHz": 6.57}, "Cl4": {"Vzz_1e21_V_per_m2": -4.83, "asymmetry": 0.22, "Vzz_axis": "at 87° to its shortest bond (to Zr)", "isotope": "35Cl", "quadrupole_coupling_size_MHz": 9.54, "highest_NQR_line_MHz": 4.8}, "Cl5": {"Vzz_1e21_V_per_m2": -4.24, "asymmetry": 0.26, "Vzz_axis": "at 84° to its shortest bond (to Zr)", "isotope": "35Cl", "quadrupole_coupling_size_MHz": 8.37, "highest_NQR_line_MHz": 4.23}}}, "ground_state": {"method": "r²SCAN+rVV10", "program": "dft", "energy_above_hull_meV_per_atom": 3, "magnetic_order": "none"}, "notes_on_the_results": {"notes": ["By Löwdin's projections, Cl2's p orbital along the axis of Vzz holds 1.70 electrons, and the two across it 1.83 each on average; Cl3's p orbital along the axis of Vzz holds 1.77 electrons, and the two across it 1.88 each on average; Cl4's p orbital along the axis of Vzz holds 1.86 electrons, and the two across it 1.77 each on average. These counts move charge from anions to cations, so they compare only between sites with like neighbours, and to about 0.03 electron. In our tests an imbalance of under 0.2 electron followed the gradient poorly."]}, "run_times": {"this_property": ["r²SCAN+rVV10 single point with electric field gradients (62 atoms, 3×3×3 k-mesh): 52 s on 16 vCPUs (AMD EPYC).", "r²SCAN+rVV10 single point (62 atoms, 3×3×3 k-mesh): 73 s on 16 vCPUs (AMD EPYC).", "Together these used 33 vCPU-minutes."]}}